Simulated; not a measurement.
{"formula": "Y2GeAt2", "space_group": "R-3m", "property": "spin–orbit splittings at the band edges", "method": {"name": "r²SCAN with spin–orbit coupling", "program": "dft", "known_error": "In our tests on 11 semiconductors with no atom heavier than tellurium, r²SCAN's split-off energies were typically 5% under the measured ones (in Carrier and Wei, arXiv:cond-mat/0403409), while its gaps are usually too narrow, and its spin splittings have had only one test against measurement (Sakano et al., arXiv:1205.3005)."}, "notes": ["The bands, and so the gap, were made self-consistent with spin–orbit coupling, with no atom moved.", "The remaining notes are on the crystal's structure and ground state.", "Nearly all the compounds of At from which the hull is built are copies of like elements' compounds, so a missing competing phase is likelier than usual.", "Spin–orbit coupling, left out unless a result names it, is strong in At. In our r²SCAN tests it raised four astatides' formation energies by 0.2 eV per At atom, lowered KAtF₄'s by as much, and narrowed the astatides' gaps by up to 0.9 eV.", "With spin–orbit coupling a gap in r²SCAN+rVV10 is usually too narrow, so it needn't be nearer the real one than the gap without."], "caution": "The crystal's structure or ground state is in some doubt; see the notes after the results.", "values": {"r²SCAN_gap_without_the_coupling_eV": 0.39, "r²SCAN_gap_with_the_coupling_eV": 0.0}, "structure": {"cell": {"a": 4.255, "c": 32.392}, "sites": [["Y", "6c", 0, 0, 0.3807], ["Ge", "3a", 0, 0, 0], ["At", "6c", 0, 0, 0.2207]], "relaxed_in": "r²SCAN+rVV10", "starting_structure": "a guess, made by putting other elements into another crystal's structure, with its cell estimated from like compounds, by learned potentials and a fit to DFT's volumes"}, "ground_state": {"method": "r²SCAN+rVV10", "program": "dft", "energy_above_hull_meV_per_atom": 0, "magnetic_order": "none"}, "notes_on_the_results": {"notes": ["With the coupling any gap is under 0.05 eV in this functional, so there are no band edges to tell of.", "HSE06 with the coupling keeps a gap, of 0.15 eV.", "The remaining notes are on the crystal's structure and ground state.", "In r²SCAN+rVV10, a gap as narrow as this crystal's is often half the real one, or less.", "Spin–orbit coupling takes the ground state's density of states at the Fermi level from 0.00 to 0.03 per eV per atom."]}, "run_times": {"this_property": ["r²SCAN single point, 2 runs (5 atoms): 5 s (64 k-points) and 14 s (338 k-points) on 4 vCPUs (Intel Xeon).", "r²SCAN single point with band energies, 2 runs (5 atoms, 169 k-points): 9 s (bands at 8 k-points) and 17 s (bands at 89 k-points) on 4 vCPUs (Intel Xeon).", "r²SCAN+SOC single point with band energies (5 atoms, 100 k-points, with a search for the band edges over many further k-points): 48 s on 16 vCPUs (Intel Xeon).", "Together these used 16 vCPU-minutes."]}}